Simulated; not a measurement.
{"formula": "YNi3Be2", "space_group": "P6/mmm", "property": "relaxed structure and formation energy", "method": {"name": "r²SCAN", "program": "dft", "known_error": "On alloys and other crystals with few anions or none in our tests, it missed measured formation enthalpies by 0.05 eV per atom and volumes by 1.5% on average. Its competing phases and elements may have used any of our builds. Put on one zero, their energies agreed within 0.13 meV per atom in nine of ten, but about one magnetic run in fifty ended in another state."}, "notes": ["A learned potential took the relaxation's first steps, and DFT finished it. No distortion of lower symmetry was looked for, except any that an order of spins or orbitals brings, so the crystal may be unstable against one.", "The hull is built from a list of measured and predicted phases of these elements, in the same method. Most of those were relaxed by a learned potential and then loosely by DFT, which in a few left the potential's cell as it was.", "In our tests the cohesive energies of 22 transition metals missed by 0.4 eV per atom on average, and a compound carries its elements' errors in proportion.", "The states at the Fermi level are averaged over about 0.1 eV.", "The formation energy is relative to hcp Y (ferromagnetic in r²SCAN, unlike the real metal; the moments lower that metal by about 40 meV per Y atom), ferromagnetic fcc Ni and hcp Be.", "Our list of phases has no other structure of this formula, so none was compared."], "structure": {"cell": {"a": 4.979, "c": 3.4}, "sites": [["Y", "1a", 0, 0, 0], ["Ni", "3g", 0.5, 0, 0.5], ["Be", "2c", "1/3", "2/3", 0]], "relaxed_in": "r²SCAN", "before_relaxation": {"source": "a calculated one from the Alexandria database", "space_group": "P6/mmm", "cell": {"a": 5.024, "c": 3.416}, "sites": [["Y", "1a", 0, 0, 0], ["Ni", "3g", 0.5, 0, 0.5], ["Be", "2c", "1/3", "2/3", 0]]}}, "values": {"formation_energy_eV_per_atom": -0.452, "energy_above_hull_meV_per_atom": 0, "cohesive_energy_eV_per_atom": 4.73, "band_gap_eV": 0.0, "states_at_fermi_level_per_eV_per_atom": 0.44, "unenhanced_sommerfeld_coefficient_mJ_per_K2_per_mol_of_atoms": 1.03, "density_g_per_cm3": 6.44, "volume_Å3_per_atom": 12.17, "magnetic_order": "none", "dimensions_of_bonding": 3, "is_polar": false, "nearest_neighbours_Å": {"Ni–Be": 2.23, "Y–Be": 2.87}, "neighbours": {"Y": "6 Be at 2.87 Å, 12 Ni at 3.01 Å and 2 Y at 3.40 Å", "Ni": "4 Be at 2.23 Å, 4 Ni at 2.49 Å and 4 Y at 3.01 Å", "Be": "6 Ni at 2.23 Å, 3 Y at 2.87 Å and 3 Be at 2.87 Å"}, "lowest_mixture_of_other_formulas": [{"formula": "NiBe", "space_group": "Pm-3m", "share_of_atoms": 0.667, "formation_energy_eV_per_atom": -0.462, "structure_is_from": "the Materials Project"}, {"formula": "YNi", "space_group": "Pnma", "share_of_atoms": 0.333, "formation_energy_eV_per_atom": -0.374, "structure_is_from": "the Materials Project"}], "energy_above_that_mixture_meV_per_atom": -19}, "notes_on_the_results": {"notes": ["The relaxed crystal is itself among the listed phases, one from Alexandria.", "No lower state came from starting with parallel spins."]}, "run_times": {"relaxation_and_ground_state": ["The learned potential PET-OMat, first guess at the structure, which DFT may not use (6 atoms): 10 s on 4 vCPUs (AMD EPYC).", "r²SCAN single point, 5 runs (6 atoms): from 5 s (539 k-points, light settings) to 11 s (1,500 k-points) on 4 vCPUs (Intel Xeon), summing to 44 s.", "r²SCAN relaxation (6 atoms, 704 k-points, 6 steps): 11 s on 4 vCPUs (Intel Xeon).", "r²SCAN relaxation (6 atoms, 1,500 k-points, 6 steps): 7 s on 16 vCPUs (Intel Xeon).", "r²SCAN single point with band energies (6 atoms, 768 k-points, bands at 234 k-points): 9 s on 4 vCPUs (Intel Xeon).", "Together these used 6.8 vCPU-minutes."]}}